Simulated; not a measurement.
{"formula": "CuAgZn2", "space_group": "P4/mmm", "property": "electric field gradients and quadrupole couplings", "method": {"name": "r²SCAN", "program": "dft", "known_error": "In our tests on 74 crystals, 83 quadrupole couplings of various elements lay typically 10% from the measured ones, and within 25% four times in five, though small ones can be far off."}, "notes": ["The gradients are for atoms at rest. Vzz is the tensor's principal value of largest size. A coupling is the size of eQVzz/h, for the isotope's tabulated quadrupole moment Q (Stone, IAEA, INDC(NDS)-0833, 2021)."], "caution": "Some of these results are doubtful; see the notes after them.", "structure": {"cell": {"a": 2.937, "c": 6.476}, "sites": [["Cu", "1a", 0, 0, 0], ["Ag", "1b", 0, 0, 0.5], ["Zn", "2h", 0.5, 0.5, 0.2215]], "relaxed_in": "r²SCAN", "starting_structure": "a calculated one from the Alexandria database"}, "values": {"sites": {"Cu": {"Vzz_1e21_V_per_m2": 1.33, "asymmetry": 0.0, "Vzz_axis": "along c", "isotope": "63Cu", "quadrupole_coupling_size_MHz": 7.1, "highest_NQR_line_MHz": 3.55}, "Ag": {"Vzz_1e21_V_per_m2": 0.71, "asymmetry": 0.0}, "Zn": {"Vzz_1e21_V_per_m2": 0.22, "asymmetry": 0.0, "isotope": "67Zn", "quadrupole_coupling_size_MHz": 0.659, "highest_NQR_line_MHz": 0.198}}}, "ground_state": {"method": "r²SCAN", "program": "dft", "energy_above_hull_meV_per_atom": 24, "magnetic_order": "none"}, "notes_on_the_results": {"notes": ["By Löwdin's projections, Cu's d orbitals hold 9.83 electrons, and dxy + dx²−y² − (dxz + dyz)/2 − dz² is −0.01, with z along the axis of Vzz. These counts move charge from anions to cations, so they compare only between sites with like neighbours, and to about 0.03 electron. A positive imbalance makes Vzz more positive, but uneven p orbitals, which aren't counted, often outweigh it.", "At Ag and Zn, a coarser mesh of k-points may change the gradient by up to a quarter, or by 0.04 × 10²¹ V/m² where it is small."]}, "run_times": {"this_property": ["r²SCAN single point with electric field gradients (4 atoms, 17,496 k-points): 18 s on 16 vCPUs (AMD EPYC).", "r²SCAN single point with electric field gradients (4 atoms, 7,056 k-points): 31 s on 4 vCPUs (AMD EPYC).", "r²SCAN single point (4 atoms, 3,584 k-points): 19 s on 4 vCPUs (AMD EPYC).", "Together these used 8.1 vCPU-minutes."]}}